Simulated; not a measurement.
{"formula": "Sr2GeF8", "space_group": "C2/m", "property": "effective masses", "method": {"name": "r²SCAN without spin–orbit coupling or phonons, as the bare bands' conductivity masses, averaged over each edge's carriers at 300 K", "program": "The DFT code and BoltzTraP2 26.3.1", "known_error": "We have no test on bands as narrow as its holes', whose masses depend strongly on the functional, and whose real carriers often hop as small polarons, while in our tests the electrons' masses of 12 semiconductors were 8% off HSE06's."}, "notes": ["A carrier's mass is the harmonic mean over directions.", "The distance to the next band is the least at one k-point, among the states within 0.1 eV of the edge.", "Values are capped at 50 mₑ. A heavier mass is only rough, and the interpolation's noise can make it far too light.", "The remaining notes are on the crystal's structure and ground state.", "The gap of a halide in r²SCAN is typically 25 to 35% too narrow, by our tests."], "values": {"electron_mass_mₑ": 0.69, "electron_masses_by_direction_mₑ": {"along b": 0.55, "at 27° from [101]": 0.67, "at 14° from [10−1]": 0.93}, "electron_density_of_states_mass_mₑ": 0.69, "effective_density_of_conduction_states_at_300_K_per_cm3": 1.4e+19, "conduction_bottom_at": "Γ", "distance_to_the_next_conduction_band_eV": 3.23, "hole_mass_mₑ": 3.5, "hole_masses_by_direction_mₑ": {"along c": 1.2, "normal to the bc plane": "over 50", "along b": "over 50"}, "hole_density_of_states_mass_mₑ": 12, "effective_density_of_valence_states_at_300_K_per_cm3": 1e+21, "valence_top_at": "Γ", "distance_to_the_next_valence_band_eV": 0.07}, "structure": {"cell": {"a": 9.854, "b": 7.479, "c": 4.677, "beta": 109.62}, "sites": [["Sr", "4i", 0.336, 0, 0.644], ["Ge", "2a", 0, 0, 0], ["F", "4i", 0.111, 0, 0.7727], ["F", "4i", 0.4069, 0, 0.1931], ["F", "8j", 0.1172, 0.1695, 0.242]], "relaxed_in": "r²SCAN", "starting_structure": "a calculated one from the Alexandria database"}, "ground_state": {"method": "r²SCAN", "program": "dft", "energy_above_hull_meV_per_atom": 22, "magnetic_order": "none"}, "notes_on_the_results": {"notes": ["Holes, whose edge lies at Γ: 1.16 mₑ along c, 260 normal to the bc plane and 980 along b, with a harmonic mean of 3.47. Their density-of-states mass, with all bands and valleys, is 11.8 mₑ. At the edge's own wavevector, the next band lies 0.16 eV lower. Among the states within 0.1 eV of the edge, that vertical distance falls to about 0.07 eV."]}, "run_times": {"this_property": ["r²SCAN single point with band energies (11 atoms, 60 k-points, bands at 97 k-points): 15 s on 4 vCPUs (AMD EPYC).", "r²SCAN single point with band energies, 4 runs (11 atoms, 60 k-points): from 9 s (bands at 261 k-points) to 13 s (bands at 320 k-points) on 16 vCPUs (AMD EPYC), summing to 46 s.", "BoltzTraP2, band interpolation and Boltzmann transport (11 atoms, 5 bands, 611 irreducible k-points): 9 s on 4 vCPUs (AMD EPYC).", "Together these used 14 vCPU-minutes."]}}